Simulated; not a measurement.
{"material": "Ir(001) on B-ended VB₂(0001) (aluminium diboride structure)", "family": "metal films on borides", "design": {"metal": "Ir(001)", "substrate": "VB2(0001):B"}, "interface": "Ir(001) on B-ended VB₂(0001) (aluminium diboride structure)", "metal_structure": "fcc", "model": "A clean film on a clean face, at 0 K. It is strained to a common cell with at least six of its atoms to a layer, and never to a smaller one or a multiple of that, even where the two lattices match, so it usually meets the face at many different sites. The work of adhesion is the work to part them, or twice the metal's surface energy if that is less. The contact angle follows from it by the Young–Dupré equation.", "method": "r²SCAN+rVV10 with PAW at 450 eV, in the DFT code. The learned potential PET-MAD searched for the face's reconstruction and the film's placing, and DFT relaxed the lowest that it found, with the ceramic's lower half held and the film's outer layers rigid. There is no dipole correction. Each material's crystal and surface energy, and an insulator's band edges, were calculated once beforehand, and aren't among this design's timed runs.", "check_against_measurements": {"summary": "The work of adhesion was compared with published wetting, mostly read at second hand (Samsonov 1973, Passerone 2006 and 2007, and others). Nearly all is of liquid drops, whose works were divided by 0.78, the median ratio of the liquids' measured tensions to the calculated surface energies. On 18 pairs, changes were 1.21 J/m² off, against 1.36 for predicting none. All 18 were calculated to wet fully, though 13 were measured at over 90°, perhaps on oxidised faces. Each value is then twice the metal's surface energy, whatever the substrate. With one disputed pair, Cu on TiB₂, the method is no better than predicting no change. The height is unchecked. Those pairs are all on TiB₂, ZrB₂ and HfB₂, so the other borides are unchecked, as are films of Sb, Bi and compounds.", "properties": {"work of adhesion": {"bar": "missed, with an error in a change of 1.21 J/m² where at most 0.45 was allowed, and 55% of signs right where 80% were needed", "least_change_taken_as_resolved": "1.3 J/m²"}}}, "known_limit": "The work to part is the strained film's, while the metal's surface energy is the unstrained one. The contact angle, the cap on the work of adhesion and any interface energy therefore mix the two, and may be biased where the strain changes the film's area by over 5%, as it does in this cell. The size of that bias wasn't calculated.", "work_of_adhesion_J_per_m2": 5.31, "work_to_part_J_per_m2": 5.31, "work_to_part_before_sides_relax_J_per_m2": 5.48, "work_to_part_by_PET_MAD_J_per_m2": 4.33, "given_back_as_sides_relax_J_per_m2": {"film": 0.06, "ceramic": 0.11}, "contact_angle_degrees": 60, "metal_surface_energy_J_per_m2": 3.55, "ceramic_surface_energy_mean_of_both_faces_J_per_m2": 3.79, "first_layer_above_highest_ceramic_atom_angstrom": 1.9, "first_layer_to_nearest_ceramic_atom": {"Ir–B": {"least_angstrom": 2.11, "mean_angstrom": 2.15, "film_atoms": 10, "film_atoms_near_the_least": 10, "near_means_within_angstrom": 0.35}, "Ir–V": {"least_angstrom": 3.73, "mean_angstrom": 3.79, "film_atoms": 10, "film_atoms_near_the_least": 10, "near_means_within_angstrom": 0.35}}, "in_the_top_angstrom_of_a_cell_of_the_bare_face": "2 B", "area_angstrom2": 69.4, "film_principal_strains": [-0.0097, -0.047], "angle_as_laid_between_film_shortest_in_plane_bond_and_face_shortest_repeat_degrees": 0.0, "k_mesh": [5, 2, 1], "structure_relaxed_by_PET_MAD": {"cell_angstrom": [[4.475, 2.584, 0.0], [-8.95, 10.335, 0.0], [0.0, 0.0, 26.24]], "elements": ["B", "B", "B", "B", "B", "B", "B", "B", "B", "B", "B", "B", "B", "B", "B", "B", "B", "B", "V", "V", "V", "V", "V", "V", "V", "V", "V", "B", "B", "B", "B", "B", "B", "B", "B", "B", "B", "B", "B", "B", "B", "B", "B", "B", "B", "V", "V", "V", "V", "V", "V", "V", "V", "V", "B", "B", "B", "B", "B", "B", "B", "B", "B", "B", "B", "B", "B", "B", "B", "B", "B", "B", "V", "V", "V", "V", "V", "V", "V", "V", "V", "Ir", "Ir", "Ir", "Ir", "Ir", "Ir", "Ir", "Ir", "Ir", "Ir", "Ir", "Ir", "Ir", "Ir", "Ir", "Ir", "Ir", "Ir", "Ir", "Ir", "Ir", "Ir", "Ir", "Ir", "Ir", "Ir", "Ir", "Ir", "Ir", "Ir", "Ir", "Ir", "Ir", "Ir", "Ir", "Ir", "Ir", "Ir", "Ir", "Ir"], "positions_angstrom": [[-5.967, 8.604, 12.849], [-4.465, 6.02, 12.818], [-2.992, 8.599, 12.91], [1.502, 6.032, 12.797], [-1.504, 6.007, 12.991], [2.983, 3.454, 12.819], [-0.023, 3.441, 12.989], [-4.48, 11.197, 12.849], [-7.472, 11.192, 12.908], [-4.47, 9.469, 12.849], [-2.982, 6.878, 12.82], [-1.477, 9.473, 12.911], [-1.499, 4.3, 12.795], [0.024, 6.889, 12.989], [-0.008, 1.727, 12.818], [1.504, 4.322, 12.987], [-7.458, 9.477, 12.847], [-5.959, 12.066, 12.911], [-5.962, 10.323, 11.37], [-4.472, 7.743, 11.371], [-2.991, 10.347, 11.369], [-2.983, 5.165, 11.373], [-1.498, 7.763, 11.38], [-1.494, 2.586, 11.372], [0.0, 5.167, 11.384], [4.469, 2.593, 11.369], [1.498, 2.572, 11.381], [-5.968, 8.612, 9.862], [-4.476, 6.028, 9.861], [-2.982, 8.612, 9.87], [-2.986, 3.445, 9.86], [-1.49, 6.03, 9.877], [2.981, 3.446, 9.86], [0.001, 3.447, 9.876], [-4.476, 11.197, 9.862], [1.491, 0.864, 9.869], [-4.475, 9.474, 9.862], [-2.982, 6.89, 9.861], [-5.968, 6.888, 9.87], [-1.49, 4.308, 9.86], [-0.002, 6.889, 9.877], [0.001, 1.724, 9.861], [1.489, 4.306, 9.876], [-7.459, 9.474, 9.862], [2.981, 1.724, 9.869], [-5.967, 10.335, 8.37], [-4.475, 7.751, 8.37], [-2.983, 10.335, 8.37], [-2.983, 5.167, 8.37], [-1.492, 7.751, 8.37], [-1.492, 2.584, 8.37], [-0.0, 5.167, 8.37], [0.0, 0.0, 8.37], [1.492, 2.584, 8.37], [-5.968, 8.613, 6.822], [-4.477, 6.029, 6.822], [-2.985, 8.613, 6.822], [1.49, 6.029, 6.822], [-1.493, 6.029, 6.822], [2.982, 3.446, 6.822], [-0.002, 3.446, 6.822], [-4.477, 11.197, 6.822], [1.49, 0.862, 6.822], [-4.476, 9.474, 6.821], [-2.985, 6.891, 6.821], [-1.493, 9.474, 6.821], [-1.493, 4.307, 6.821], [-0.001, 6.891, 6.821], [-0.001, 1.723, 6.821], [1.49, 4.307, 6.821], [-7.46, 9.474, 6.821], [2.982, 1.723, 6.821], [-5.969, 10.336, 5.5], [-4.477, 7.752, 5.5], [-2.985, 10.336, 5.5], [-2.985, 5.168, 5.5], [-1.494, 7.752, 5.5], [-1.494, 2.584, 5.5], [-0.002, 5.168, 5.5], [4.473, 2.584, 5.5], [1.49, 2.584, 5.5], [4.702, 4.774, 14.895], [3.357, 7.109, 14.863], [2.008, 9.441, 14.896], [0.671, 11.762, 14.904], [-0.667, 14.08, 14.904], [6.941, 6.067, 14.894], [5.591, 8.4, 14.864], [-0.229, 8.151, 14.893], [-1.568, 10.472, 14.903], [-2.907, 12.789, 14.902], [4.254, 2.966, 16.871], [2.907, 5.298, 16.861], [1.563, 7.625, 16.86], [0.217, 9.957, 16.87], [-1.127, 12.286, 16.87], [6.48, 4.275, 16.868], [5.141, 6.596, 16.86], [3.806, 8.908, 16.86], [2.467, 11.229, 16.868], [1.124, 13.555, 16.87], [4.697, 4.782, 18.822], [3.355, 7.107, 18.822], [2.012, 9.432, 18.822], [0.67, 11.758, 18.822], [-0.673, 14.083, 18.822], [6.935, 6.073, 18.822], [5.592, 8.399, 18.822], [-0.225, 8.14, 18.822], [-1.568, 10.466, 18.822], [-2.91, 12.791, 18.822], [4.25, 2.973, 20.74], [2.907, 5.298, 20.74], [1.565, 7.624, 20.74], [0.222, 9.949, 20.74], [-1.12, 12.274, 20.74], [6.487, 4.265, 20.74], [5.145, 6.59, 20.74], [3.802, 8.916, 20.74], [2.46, 11.241, 20.74], [1.117, 13.566, 20.74]]}, "structure_relaxed_by_DFT": {"cell_angstrom": [[4.475, 2.584, 0.0], [-8.95, 10.335, 0.0], [0.0, 0.0, 26.24]], "elements": ["B", "B", "B", "B", "B", "B", "B", "B", "B", "B", "B", "B", "B", "B", "B", "B", "B", "B", "V", "V", "V", "V", "V", "V", "V", "V", "V", "B", "B", "B", "B", "B", "B", "B", "B", "B", "B", "B", "B", "B", "B", "B", "B", "B", "B", "V", "V", "V", "V", "V", "V", "V", "V", "V", "B", "B", "B", "B", "B", "B", "B", "B", "B", "B", "B", "B", "B", "B", "B", "B", "B", "B", "V", "V", "V", "V", "V", "V", "V", "V", "V", "Ir", "Ir", "Ir", "Ir", "Ir", "Ir", "Ir", "Ir", "Ir", "Ir", "Ir", "Ir", "Ir", "Ir", "Ir", "Ir", "Ir", "Ir", "Ir", "Ir", "Ir", "Ir", "Ir", "Ir", "Ir", "Ir", "Ir", "Ir", "Ir", "Ir", "Ir", "Ir", "Ir", "Ir", "Ir", "Ir", "Ir", "Ir", "Ir", "Ir"], "positions_angstrom": [[-5.963, 8.597, 12.858], [-4.461, 6.009, 12.811], [-2.989, 8.592, 12.931], [1.498, 6.032, 12.784], [-1.503, 6.003, 12.994], [2.974, 3.466, 12.813], [-0.027, 3.447, 12.993], [-4.486, 11.205, 12.859], [-7.477, 11.199, 12.929], [-4.461, 9.465, 12.858], [-2.972, 6.869, 12.812], [-1.47, 9.47, 12.931], [-1.496, 4.303, 12.784], [0.029, 6.888, 12.993], [-0.011, 1.741, 12.813], [1.504, 4.332, 12.993], [-7.458, 9.488, 12.859], [-5.958, 12.077, 12.93], [-5.956, 10.32, 11.355], [-4.466, 7.739, 11.352], [-2.992, 10.35, 11.354], [-2.98, 5.164, 11.345], [-1.498, 7.762, 11.357], [-1.493, 2.587, 11.345], [0.0, 5.167, 11.353], [4.468, 2.596, 11.352], [1.499, 2.572, 11.358], [-5.967, 8.612, 9.863], [-4.476, 6.028, 9.858], [-2.982, 8.612, 9.867], [-2.985, 3.444, 9.855], [-1.49, 6.029, 9.867], [2.982, 3.444, 9.858], [0.001, 3.445, 9.867], [-4.476, 11.196, 9.863], [1.492, 0.862, 9.867], [-4.474, 9.474, 9.863], [-2.981, 6.89, 9.858], [-5.967, 6.889, 9.867], [-1.49, 4.307, 9.855], [-0.001, 6.889, 9.867], [0.002, 1.724, 9.858], [1.491, 4.305, 9.867], [-7.458, 9.474, 9.863], [2.983, 1.722, 9.867], [-5.967, 10.335, 8.37], [-4.475, 7.751, 8.37], [-2.983, 10.335, 8.37], [-2.983, 5.167, 8.37], [-1.492, 7.751, 8.37], [-1.492, 2.584, 8.37], [0.0, 5.167, 8.37], [0.0, 0.0, 8.37], [1.492, 2.584, 8.37], [-5.968, 8.613, 6.822], [-4.477, 6.029, 6.822], [-2.985, 8.613, 6.822], [1.49, 6.029, 6.822], [-1.493, 6.029, 6.822], [2.982, 3.446, 6.822], [-0.002, 3.446, 6.822], [-4.477, 11.197, 6.822], [1.49, 0.862, 6.822], [-4.476, 9.474, 6.821], [-2.985, 6.891, 6.821], [-1.493, 9.474, 6.821], [-1.493, 4.307, 6.821], [-0.001, 6.891, 6.821], [-0.001, 1.723, 6.821], [1.49, 4.307, 6.821], [-7.46, 9.474, 6.821], [2.982, 1.723, 6.821], [-5.969, 10.336, 5.5], [-4.477, 7.752, 5.5], [-2.985, 10.336, 5.5], [-2.985, 5.168, 5.5], [-1.494, 7.752, 5.5], [-1.494, 2.584, 5.5], [-0.002, 5.168, 5.5], [4.473, 2.584, 5.5], [1.49, 2.584, 5.5], [4.706, 4.768, 14.888], [3.356, 7.109, 14.852], [2.003, 9.447, 14.886], [0.664, 11.766, 14.915], [-0.667, 14.074, 14.915], [6.944, 6.058, 14.887], [5.591, 8.397, 14.852], [-0.233, 8.155, 14.886], [-1.572, 10.474, 14.915], [-2.906, 12.782, 14.915], [4.249, 2.978, 16.852], [2.906, 5.303, 16.836], [1.568, 7.62, 16.836], [0.225, 9.945, 16.852], [-1.12, 12.276, 16.863], [6.485, 4.271, 16.864], [5.143, 6.595, 16.857], [3.806, 8.912, 16.856], [2.464, 11.236, 16.863], [1.119, 13.566, 16.862], [4.698, 4.782, 18.823], [3.356, 7.108, 18.823], [2.013, 9.433, 18.823], [0.671, 11.758, 18.823], [-0.672, 14.084, 18.823], [6.936, 6.074, 18.823], [5.593, 8.399, 18.823], [-0.224, 8.141, 18.823], [-1.567, 10.466, 18.823], [-2.91, 12.792, 18.823], [4.251, 2.974, 20.74], [2.908, 5.299, 20.74], [1.566, 7.624, 20.74], [0.223, 9.95, 20.74], [-1.12, 12.275, 20.74], [6.488, 4.266, 20.74], [5.146, 6.591, 20.74], [3.803, 8.916, 20.74], [2.461, 11.242, 20.74], [1.118, 13.567, 20.74]]}, "run_times": ["search of a film's placings with PET-MAD (121 atoms): 70 s on 16 vCPUs (AMD EPYC).", "r²SCAN+rVV10 relaxation of a slab, 5 runs (40 to 121 atoms): 55 to 169 s each on 16 vCPUs (AMD EPYC)."]}